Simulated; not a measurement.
{"formula": "Tl3CeSc2S6", "space_group": "C2/m", "property": "relaxed structure and formation energy", "method": {"name": "r²SCAN+rVV10", "program": "our DFT code", "known_error": "On compounds with a large volume per atom in our tests, it missed measured formation enthalpies by 0.06 eV per atom and volumes by 1.7% on average. Its competing phases and elements may have used any of our builds. Put on one zero, their energies agreed within 0.13 meV per atom in nine of ten, but about one magnetic run in fifty ended in another state."}, "notes": ["A learned potential took the relaxation's first steps, and DFT finished it. No distortion of lower symmetry was looked for, except any that an order of spins or orbitals brings, so the crystal may be unstable against one.", "The values with spin–orbit coupling rest on a further run, with no atom moved and the spins started along c. All the others leave it out. In our tests on six compounds, our DFT code and VASP differed by 0.01 eV per atom on average in the coupling's effect on the formation energy.", "The hull is built from a list of measured and predicted phases of these elements, in the same method. Most of those were relaxed by a learned potential and then loosely by DFT, which in a few left the potential's cell as it was.", "In our tests the cohesive energies of 22 transition metals missed by 0.4 eV per atom on average, and a compound carries its elements' errors in proportion.", "Without spin–orbit coupling, which lowers free atoms of Tl, Pb, Bi and Po, the cohesive energy is too high.", "A label such as Tl1 counts that element's sites, in the structure's order.", "Our list of phases has no other structure of this formula, so none was compared.", "r²SCAN leaves the 4f electron of trivalent Ce at the Fermi level, which can make an insulator a metal. A partly filled 4f shell has several states in r²SCAN, and a calculation can end in one that is up to 0.1 eV per atom above the lowest.", "Beside the open 4f shell of trivalent Ce, Eu or Yb, the gap in r²SCAN+rVV10 usually opens at the 4f levels, and was 4 to 8 times too narrow in our tests on five oxides.", "With spin–orbit coupling a gap in r²SCAN+rVV10 is usually too narrow, so it needn't be nearer the real one than the gap without.", "r²SCAN+rVV10 can choose the wrong magnetic order, or give one to a crystal that really has none.", "The moment on Ce is the spin alone, without the orbital moment, which opposes the spin and is usually larger."], "caution": "Some of these results are doubtful; see the notes after them.", "structure": {"cell": {"a": 6.793, "b": 11.73, "c": 7.744, "beta": 106.91}, "sites": [["Tl", "2a", 0, 0, 0], ["Tl", "4g", 0, 0.3384, 0], ["Ce", "2d", 0, 0.5, 0.5], ["Sc", "4h", 0, 0.1666, 0.5], ["S", "4i", 0.2066, 0, 0.6913], ["S", "8j", 0.2443, 0.3213, 0.6971]], "relaxed_in": "r²SCAN+rVV10", "before_relaxation": {"source": "a calculated one from the Alexandria database", "space_group": "C2/m", "cell": {"a": 6.825, "b": 11.801, "c": 7.845, "beta": 106.85}, "sites": [["Tl", "2a", 0, 0, 0], ["Tl", "4g", 0, 0.3359, 0], ["Ce", "2d", 0, 0.5, 0.5], ["Sc", "4h", 0, 0.1665, 0.5], ["S", "4i", 0.2095, 0, 0.6892], ["S", "8j", 0.2412, 0.323, 0.6925]]}}, "values": {"formation_energy_eV_per_atom": -1.611, "energy_above_hull_meV_per_atom": 20, "cohesive_energy_eV_per_atom": 4.8, "band_gap_eV": 0.52, "gap_is_direct": false, "least_direct_gap_eV": 0.55, "density_g_per_cm3": 5.82, "volume_Å3_per_atom": 24.6, "magnetic_order": "ferromagnetic", "kind_of_order_is_decided_in_this_method": false, "net_moment_μB_per_formula_unit": 1.0, "formation_energy_with_spin_orbit_eV_per_atom": -1.572, "band_gap_with_spin_orbit_eV": 0.4, "dimensions_of_bonding": 3, "is_polar": false, "nearest_neighbours_Å": {"Sc–S": 2.6, "Ce–S": 2.81, "Tl–S": 3.1}, "neighbours": {"Tl1": "6 S (2 at 3.10 and 4 at 3.25 Å)", "Tl2": "6 S (2 at 3.11, 2 at 3.24 and 2 at 3.25 Å) and 6 Tl at 3.79 to 3.98 Å", "Ce": "6 S (2 at 2.81 and 4 at 2.83 Å) [CeS₆ octahedron, angles 84 to 96°]", "Sc": "6 S (2 at 2.60 and 4 at 2.63 Å) [ScS₆ octahedron, angles 83 to 93°]", "S1": "2 Sc at 2.60 Å, 1 Ce at 2.81 Å and 3 Tl (1 at 3.10 and 2 at 3.24 Å)", "S2": "2 Sc at 2.63 Å, 1 Ce at 2.83 Å and 3 Tl (1 at 3.11 and 2 at 3.25 Å)"}, "shortest_distances_of_other_pairs_Å": {"Sc–Sc": 3.91, "Ce–Sc": 3.91}, "lowest_mixture_of_other_formulas": [{"formula": "TlScS2", "space_group": "P6_3/mmc", "share_of_atoms": 0.667, "formation_energy_eV_per_atom": -1.608, "structure_is_from": "the Materials Project"}, {"formula": "TlCeS2", "space_group": "R-3m", "share_of_atoms": 0.333, "formation_energy_eV_per_atom": -1.677, "structure_is_by_analogy": true}], "energy_above_that_mixture_meV_per_atom": 20}, "notes_on_the_results": {"notes": ["The lowest orders that were compared lie within 1 meV per magnetic atom of each other, so in this method the crystal would order only below about 10 K, if at all, unless other pairs of spins couple more strongly.", "Through its 6 S, each Tl shares edges with 6 Tl, 2 Ce and 4 Sc, and corners with 2 Ce and 4 Sc. Through its 6 S, Ce shares edges with 6 Tl and 6 Sc, and corners with 6 Tl. Through its 6 S, Sc shares edges with 6 Tl, 3 Ce and 3 Sc, and corners with 6 Tl.", "The formation energy is relative to hcp Tl, fcc Ce, hcp Sc (ferromagnetic in r²SCAN+rVV10, unlike the real metal; the moments lower that metal by about 40 meV per Sc atom) and orthorhombic S₈.", "The magnetic order is undecided, since the lowest states are too close to rank with confidence.", "The band gap is indirect, from the zone-boundary point k = (0, 1, 0.5) to the zone-boundary point k = (0, 1, 0). Both edges of the gap belong to the majority spin. The least direct gap within one spin lies at the zone-boundary point k = (0, 1, 0). Here k is in the reciprocal axes of the conventional cell.", "Spin–orbit coupling changes the gap by at most a third, and on average narrows the direct gaps by under a third of the least one, so the bands are taken not to be inverted by it."]}, "run_times": {"relaxation_and_ground_state": ["The learned potential PET-MAD, first guess at the structure, which DFT may not use (12 atoms): 9 s on 4 vCPUs (Intel Xeon).", "Our DFT code, r²SCAN+rVV10 single point (12 atoms, 32 k-points, spin-polarised): 79 s on 4 vCPUs (Intel Xeon).", "Our DFT code, r²SCAN+rVV10 single point, 9 runs (spin-polarised): from 8 s (12 atoms, 63 k-points, light settings) to 33 s (12 atoms, 192 k-points) on 16 vCPUs, summing to 2.4 min.", "Our DFT code, r²SCAN+rVV10 relaxation, 4 runs (spin-polarised): from 61 s (12 atoms, 180 k-points, 2 steps) to 4.0 min (24 atoms, 96 k-points, 2 steps) on 16 vCPUs (Intel Xeon), summing to 9.0 min.", "Our DFT code, r²SCAN+rVV10 single point (12 atoms, 63 k-points, light settings): 14 s on 4 vCPUs (Intel Xeon).", "Our DFT code, r²SCAN+rVV10 single point, 2 runs (24 atoms, 40 k-points, spin-polarised, light settings): 23 to 33 s each on 16 vCPUs (Intel Xeon).", "Our DFT code, r²SCAN+rVV10 single point with band energies, 3 runs (12 atoms, spin-polarised): from 10 s (45 k-points, bands at 12 k-points) to 43 s (192 k-points, bands at 15 k-points) on 16 vCPUs, summing to 86 s.", "Our DFT code, r²SCAN+rVV10+SOC single point with band energies, 2 runs (12 atoms, 45 k-points): 2.0 min (bands at 12 k-points) and 2.4 min (with a search for the band edges over many further k-points) on 16 vCPUs.", "Together these used 5.0 vCPU-hours."]}}